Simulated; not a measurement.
{"formula": "Ca3Cu2Zn2P4", "space_group": "P-3m1", "property": "Seebeck coefficient against doping and temperature", "of": {"carriers": "holes"}, "method": {"name": "Boltzmann equation at a constant relaxation time, on r²SCAN's bands with spin–orbit coupling", "program": "The DFT code and BoltzTraP2 26.3.1", "known_error": "In our tests on 18 doped crystals with gaps under 1 eV in r²SCAN, it missed 76 measured coefficients by 24 μV/K in the median, and nine in ten by under 100. Our checks add no k-points between the lines that a note describes, so a value can occasionally be off by several times what they show, above all where many bands cross near an edge, as in a supercell."}, "notes": ["The undoped values hang on the gap, and the coefficient above all on the assumption that electrons and holes have the same relaxation time.", "Each mass is that of one parabolic band with as many holes and the same conductivity or Seebeck coefficient. Those are of the holes alone, and count the undoped crystal's own among them.", "While one sign of carrier conducts, the coefficient depends on how the relaxation time changes with energy, and not on its length. The second set of values has scattering in proportion to the density of states, which in doped crystals missed measurements by more, nearly always falling short, and sometimes had the wrong sign.", "The highest power factor is sought among the dopings of 10¹⁷ to 10²¹ per cm³ that give the coefficient the carriers' own sign, and leave the Fermi level within 0.5 eV of the gap.", "Doping only moves the Fermi level in the static crystal's bands, which is crude at 10²¹ per cm³. Phonon drag and polarons are left out, and whether the crystal can be so doped or so heated isn't calculated."], "caution": "Some of these results are doubtful; see the notes after them.", "structure": {"cell": {"a": 4.014, "c": 14.674}, "sites": [["Ca", "1a", 0, 0, 0], ["Ca", "2c", 0, 0, 0.268], ["Cu", "2d", "1/3", "2/3", 0.1352], ["Zn", "2d", "1/3", "2/3", 0.562], ["P", "2d", "1/3", "2/3", 0.3903], ["P", "2d", "1/3", "2/3", 0.8658]], "relaxed_in": "r²SCAN", "starting_structure": "a measured one from the Crystallography Open Database"}, "values": {"net_doping_per_cm3": [1e+18, 1e+19, 1e+20, 1e+21], "seebeck_coefficient_microvolt_per_K": {"300 K": [284, 239, 76, null], "600 K": [100, 155, 124, null], "900 K": [68, 86, 135, null]}, "seebeck_coefficient_with_scattering_by_density_of_states_microvolt_per_K": {"300 K": [303, 184, 67, null], "600 K": [213, 209, 108, null], "900 K": [175, 173, 125, null]}, "seebeck_coefficient_by_axis_microvolt_per_K": {"a": {"300 K": [319, 241, 76, null], "600 K": [144, 184, 126, null], "900 K": [98, 112, 140, null]}, "c": {"300 K": [-275, 137, 0, null], "600 K": [-350, -335, -48, null], "900 K": [-319, -322, -284, null]}}, "conductivity_over_relaxation_time_1e18_per_ohm_m_s": {"300 K": [0.15, 0.93, 8.8, null], "600 K": [1.5, 1.9, 8.5, null], "900 K": [4.6, 4.8, 9.1, null]}, "conductivity_over_relaxation_time_by_axis_1e18_per_ohm_m_s": {"a": {"300 K": [0.21, 1.4, 13, null], "600 K": [2.1, 2.7, 13, null], "900 K": [6.3, 6.7, 14, null]}, "c": {"300 K": [0.027, 0.06, 0.18, null], "600 K": [0.41, 0.31, 0.17, null], "900 K": [0.98, 0.88, 0.36, null]}}, "undoped_seebeck_coefficient_microvolt_per_K": {"300 K": 151, "600 K": 92, "900 K": 66}, "undoped_seebeck_coefficient_with_scattering_by_density_of_states_microvolt_per_K": {"300 K": 302, "600 K": 212, "900 K": 175}, "undoped_seebeck_coefficient_by_axis_microvolt_per_K": {"a": {"300 K": 225, "600 K": 137, "900 K": 96}, "c": {"300 K": -423, "600 K": -350, "900 K": -319}}, "undoped_conductivity_over_relaxation_time_1e18_per_ohm_m_s": {"300 K": 0.11, "600 K": 1.5, "900 K": 4.5}, "undoped_conductivity_over_relaxation_time_by_axis_1e18_per_ohm_m_s": {"a": {"300 K": 0.14, "600 K": 2.1, "900 K": 6.3}, "c": {"300 K": 0.036, "600 K": 0.42, "900 K": 0.99}}, "undoped_carriers_of_each_sign_per_cm3": {"300 K": 8.1e+17, "600 K": 1.2e+19, "900 K": 4e+19}, "fermi_level_below_the_valence_band_top_eV": {"300 K": [-0.05, 0.01, 0.13, null], "600 K": [-0.04, -0.02, 0.11, null], "900 K": [-0.01, 0.0, 0.1, null]}, "conductivity_mass_in_electron_masses": {"300 K": [0.3, 0.31, 0.32, null], "600 K": [0.32, 0.32, 0.33, null], "900 K": [0.34, 0.34, 0.35, null]}, "seebeck_mass_in_electron_masses": {"300 K": [0.62, 0.63, 0.56, null], "600 K": [0.57, 0.57, 0.52, null], "900 K": [0.52, 0.52, 0.5, null]}, "highest_power_factor_over_relaxation_time_1e10_W_per_m_K2_s": {"300 K": 6.9, "600 K": 13, "900 K": 19}, "doping_at_that_power_factor_per_cm3": {"300 K": 4e+19, "600 K": 8e+19, "900 K": 2e+20}, "seebeck_coefficient_at_that_power_factor_microvolt_per_K": {"300 K": 146, "600 K": 140, "900 K": 114}, "gap_of_these_bands_eV": 0.17}, "ground_state": {"method": "r²SCAN", "program": "dft", "energy_above_hull_meV_per_atom": 0, "magnetic_order": "none"}, "notes_on_the_results": {"notes": ["The undoped crystal's own electrons and holes change the coefficient by 10 μV/K or more up to 10¹⁸ per cm³ at 300 K, up to 10¹⁹ at 600 K and up to 10²⁰ at 900 K, and the second set's often at heavier doping and lower temperature too. Those values hang on the gap, and on giving electrons and holes the same relaxation time. r²SCAN usually makes a gap too narrow. HSE06 gives these bands a gap of 0.64 eV.", "The bands have a gap of 0.17 eV, against a gap of 0.18 eV without spin–orbit coupling.", "The sums count the calculated bands' states within 1.2 eV of the band edges, with BoltzTraP2's limit on the Fermi function's argument (fd._FD_XMAX) set to 60. For the second set, our script finds the mean squared velocity at each energy in bins of 0.005 meV, on up to eight randomly shifted k-meshes.", "BoltzTraP2 interpolated the bands from 1,301 k-points that symmetry leaves distinct, and misses further points near the edges by about 1 meV. The crystal's lattice planes lie up to 14.7 Å apart, so each k-point near a band edge was put on a line of 16 across the zone, at right angles to those planes. As a check, the sums were repeated with lines of half as many, and with a Fourier series that is smoother from one line to the next, and on a coarser mesh of the interpolated bands, each time with other random shifts. That changes the given tables of Seebeck coefficients and conductivities by 2% or less, with a coefficient's size taken as at least 86 μV/K and at most 500.", "A null Seebeck coefficient at one doping is where the Fermi level would lie over 0.5 eV beyond the gap, which wasn't calculated.", "The values without an axis are for grains of all orientations side by side. It can conduct under 5% as well along c as it does at best, so the coefficient there is of little use, and a few carriers of the other sign can set it.", "The remaining notes are on the crystal's structure and ground state.", "In r²SCAN, a gap as narrow as this crystal's is often half the real one, or less."]}, "run_times": {"this_property": ["r²SCAN+SOC single point with band energies, 9 runs (11 atoms, 98 k-points): from 13 s (bands at 27 k-points) to 2.1 min (bands at 219 k-points) on 16 vCPUs, summing to 9.6 min.", "BoltzTraP2, band interpolation and Boltzmann transport, 4 runs (11 atoms, 7 bands): from 26 s (661 irreducible k-points) to 51 s (1,301 irreducible k-points) on 4 vCPUs (AMD EPYC), summing to 2.6 min.", "Together these used 2.7 vCPU-hours."]}}